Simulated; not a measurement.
{"formula": "SnC2O4", "space_group": "C2/c", "property": "surface energy and band edges", "of": {"face": "(2 0 -3)", "termination": "O, with C at 0.44 Å beneath it as cut"}, "method": {"name": "r²SCAN+rVV10 on a slab, with HSE06 for the band edges that are marked so", "program": "dft", "known_error": "In our tests on ten faces, ionisation energies were on average 0.4 eV off in HSE06 and 0.8 in r²SCAN, and up to 1.1 and 1.7 too low (MgO), and seven faces' affinities 0.3 and 0.4 eV off on average, and up to 0.9 and 1.2; the surface energy is untested."}, "notes": ["The band edges given are the crystal's own.", "Broken C–C bonds may be left dangling, and a face that rebonds can have a far lower energy and other band edges.", "The surface stress is rough: in our test on one face of a metal, it went from 0.8 to 1.9 N/m with the mesh and the thickness.", "Layers, chains or molecules can stay where the learned potential left them, with forces under the limit, so the outer atoms' moves are unsure.", "The slab is bare and stoichiometric. A learned potential (PET-OMat) chose its cut and starting positions, from which r²SCAN+rVV10 relaxed it, with its middle held. A reconstruction may have been missed.", "The values leave out spin–orbit coupling.", "The remaining notes are on the crystal's structure and ground state.", "The gap in r²SCAN+rVV10 is typically 20 to 30% too narrow, by our tests."], "caution": "Some of these results are doubtful; see the notes after them.", "values": {"surface_energy_J_per_m2": 0.55, "ionisation_energy_eV": 6.55, "electron_affinity_eV": 3.72, "ionisation_energy_hse06_eV": 7.19, "electron_affinity_hse06_eV": 3.37, "work_function_eV": 3.98, "gap_at_face_eV": 0.0, "tensile_surface_stress_averaged_over_directions_N_per_m": 0.4, "outer_atoms_move_out_from_slab_middle_A": {"O": -0.52}}, "structure": {"cell": {"a": 10.261, "b": 5.421, "c": 8.166, "beta": 124.76}, "sites": [["Sn", "4e", 0, 0.1245, 0.25], ["C", "8f", 0.1975, 0.2979, 0.0327], ["O", "8f", 0.066, 0.1904, 0.9596], ["O", "8f", 0.2482, 0.4735, 0.152]], "relaxed_in": "r²SCAN+rVV10", "starting_structure": "a calculated one from the Materials Project", "slab": {"atoms": 98, "thickness_A": 19.0, "surface_cell": {"a": 5.42, "b": 12.95, "gamma": 102.1}}}, "ground_state": {"method": "r²SCAN+rVV10", "program": "dft", "energy_above_hull_meV_per_atom": 170, "magnetic_order": "none"}, "notes_on_the_results": {"notes": ["Relaxing moves O atoms by up to 2.5 Å, so the values are of a face that has rearranged, and may no longer end as it was cut.", "The face has states of its own at the Fermi level. Moments or a larger reconstruction could open a gap and lower the energy.", "HSE06 was run on a mesh that is coarse for a slab with no gap, so its band edges are less sure.", "The cut breaks 2.9 Sn–O (2.23 Å) and 1.5 C–C (1.54 Å) bonds per nm², besides 5.8 Sn–O (2.84 Å) contacts, for the two new faces together."]}, "run_times": {"this_property": ["The learned potential PET-OMat, first guess at the structure, which DFT may not use (14 atoms): 13 s on 4 vCPUs (AMD EPYC).", "The learned potential PET-OMat, screening and relaxations of candidate slabs, 3 runs (at most 128 atoms): from 2.3 min (1 face) to 12 min (14 faces) on 16 vCPUs (AMD EPYC), summing to 17 min.", "r²SCAN+rVV10 relaxation in a fixed cell, 7 runs (cell with vacuum): from 21 s (42 atoms, 9 k-points, 6 steps) to 2.5 min (98 atoms, 21 k-points, 9 steps) on 16 vCPUs, summing to 8.2 min.", "r²SCAN+rVV10 single point, 10 runs: from 9 s (42 atoms, 6 k-points, cell with vacuum) to 2.6 min (98 atoms, 50 k-points, cell with vacuum) on 16 vCPUs (AMD EPYC), summing to 6.8 min.", "r²SCAN+rVV10 single point, 2 runs (14 atoms): 13 s (72 k-points) and 14 s (84 k-points) on 4 vCPUs (AMD EPYC).", "r²SCAN+rVV10 single point with band energies, 2 runs (70 atoms, 12 k-points, cell with vacuum): 48 s (bands at 22 k-points) and 59 s (bands at 29 k-points) on 16 vCPUs (AMD EPYC).", "r²SCAN+rVV10 single point with band energies, 2 runs (14 atoms, bands at 1 k-point): 9 s (60 k-points) and 9 s (45 k-points) on 4 vCPUs (AMD EPYC).", "HSE06 single point with band energies (14 atoms, 60 k-points, bands at 3 k-points): 22 s on 16 vCPUs (AMD EPYC).", "HSE06 single point, 2 runs (42 atoms, 6 k-points, cell with vacuum): 4.7 to 5.6 min each on 16 vCPUs (AMD EPYC).", "HSE06 single point (70 atoms, 8 k-points, cell with vacuum): 3.0 min on 16 vCPUs (AMD EPYC).", "Together these used 13 vCPU-hours.", "These runs were for 3 cuts of its faces together."]}}